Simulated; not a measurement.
{"formula": "La3Ni8Cu", "space_group": "R3m", "property": "electric field gradients and quadrupole couplings", "method": {"name": "r²SCAN", "program": "our DFT code", "known_error": "In our tests on 74 crystals, 83 quadrupole couplings of various elements lay typically 10% from the measured ones, and within 25% four times in five, though small ones can be far off."}, "notes": ["The gradients are for atoms at rest. Vzz is the tensor's principal value of largest size. A coupling is the size of eQVzz/h, for the isotope's tabulated quadrupole moment Q (Stone, IAEA, INDC(NDS)-0833, 2021). A site's number counts its element's sites in the structure's order.", "The gradient at Ni1, Ni2, Ni3 and Ni4 is less sure than the known error says. In our repeats of gradients over 0.3 × 10²¹ V/m² that passed our other checks, our DFT code's and VASP's sizes differed by over a quarter at 17 of 48 sites of Ni and 12 of 44 of Ir, against 4% of all others."], "structure": {"cell": {"a": 5.02, "c": 24.897}, "sites": [["La", "3a", 0, 0, 0], ["La", "3a", 0, 0, 0.1292], ["La", "3a", 0, 0, 0.5188], ["Ni", "3a", 0, 0, 0.3186], ["Ni", "3a", 0, 0, 0.8199], ["Ni", "9b", 0.1679, 0.8321, 0.9052], ["Ni", "9b", 0.1693, 0.8307, 0.3998], ["Cu", "3a", 0, 0, 0.6403]], "relaxed_in": "r²SCAN", "starting_structure": "a calculated one from the Alexandria database"}, "values": {"sites": {"La1": {"Vzz_1e21_V_per_m2": 17.5, "asymmetry": 0.0, "isotope": "139La", "quadrupole_coupling_size_MHz": 87.0, "highest_NQR_line_MHz": 18.6}, "La2": {"Vzz_1e21_V_per_m2": 1.63, "asymmetry": 0.0, "isotope": "139La", "quadrupole_coupling_size_MHz": 8.11, "highest_NQR_line_MHz": 1.74}, "La3": {"Vzz_1e21_V_per_m2": -10.0, "asymmetry": 0.0, "isotope": "139La", "quadrupole_coupling_size_MHz": 49.8, "highest_NQR_line_MHz": 10.7}, "Ni1": {"Vzz_1e21_V_per_m2": -1.37, "asymmetry": 0.0, "isotope": "61Ni", "quadrupole_coupling_size_MHz": 5.35, "highest_NQR_line_MHz": 2.67}, "Ni2": {"Vzz_1e21_V_per_m2": -5.75, "asymmetry": 0.0, "isotope": "61Ni", "quadrupole_coupling_size_MHz": 22.5, "highest_NQR_line_MHz": 11.3}, "Ni3": {"Vzz_1e21_V_per_m2": -4.7, "asymmetry": 0.78, "isotope": "61Ni", "quadrupole_coupling_size_MHz": 18.4, "highest_NQR_line_MHz": 10.1}, "Ni4": {"Vzz_1e21_V_per_m2": 5.21, "asymmetry": 0.45, "isotope": "61Ni", "quadrupole_coupling_size_MHz": 20.4, "highest_NQR_line_MHz": 10.5}, "Cu": {"Vzz_1e21_V_per_m2": -1.38, "asymmetry": 0.0, "Vzz_axis": "along c (towards a neighbouring La)", "isotope": "63Cu", "quadrupole_coupling_size_MHz": 7.32, "highest_NQR_line_MHz": 3.66}}}, "ground_state": {"method": "r²SCAN", "program": "our DFT code", "energy_above_hull_meV_per_atom": 43, "magnetic_order": "none"}, "notes_on_the_results": {"notes": ["By Löwdin's projections, Cu's d orbitals hold 9.75 electrons, and dxy + dx²−y² − (dxz + dyz)/2 − dz² is 0.00, with z along the axis of Vzz. These counts move charge from anions to cations, so they compare only between sites with like neighbours, and to about 0.03 electron. A positive imbalance makes Vzz more positive, but uneven p orbitals, which aren't counted, often outweigh it.", "At La1, La2, La3, Ni1, Ni2, Ni3 and Ni4, a coarser mesh of k-points may change the gradient by up to a quarter, or by 0.04 × 10²¹ V/m² where it is small."]}, "run_times": {"this_property": ["Our DFT code, r²SCAN single point with electric field gradients (12 atoms, 1,323 k-points): 47 s on 16 vCPUs (AMD EPYC).", "Our DFT code, r²SCAN single point with electric field gradients (12 atoms, 500 k-points): 73 s on 4 vCPUs (AMD EPYC).", "Our DFT code, r²SCAN single point (12 atoms, 500 k-points): 70 s on 4 vCPUs (AMD EPYC).", "Together these used 22 vCPU-minutes."]}}